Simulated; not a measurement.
{"formula": "BaMo(PO4)2", "space_group": "P-1", "property": "barrier to an ion's migration", "of": {"ion": "Ba", "charge": 2, "mechanism": "vacancy", "path": "the easiest"}, "method": {"name": "HSE06 in a supercell, on paths from nudged elastic bands in the learned potential PET-OMat", "program": "The DFT code, with UPET 0.3.1 and ASE 3.30 for the paths", "known_error": "In our tests on 21 barriers of charged defects in insulators, nearly all of them vacancies, HSE06 missed the measured one by 0.16 eV on average and was too low in 17, where r²SCAN missed by 0.13 eV; none of those tests was on a magnet."}, "notes": ["The barrier is the least energy, above the lowest form of one isolated vacancy, at which the hops that were found join into an endless path. The energy to make the vacancy, its binding to other defects, and zero-point motion are left out.", "The potential's own figures come from structures that the learned potential PET-OMat relaxed and DFT didn't. The potential was trained on PBE, and has no notion of charge.", "HSE06 samples the supercell's whole zone with one special k-point.", "The search follows a limited number of forms and hops, and can miss a lower path.", "Fixed settings of the search for hops, unless a run says otherwise: BFGS relaxes the defect's forms to 0.015 eV/Å or for 150 steps, whichever comes first. Each hop is first relaxed halfway along, in up to 5 of the roomiest ways past the atoms in between. Only hops that may bear on a barrier, and a few more, get a band, by one of those ways. Another way gets one only if its middle lies below that band's top, so a lower way can be missed. A band starts with 5 to 9 images between its ends, and has springs of 1 eV/Å² and the improved tangent. FIRE moves it to 0.3 eV/Å or for 25 steps, and then, with its top image climbing and looser limits for the others, to 0.04 eV/Å or for 80 steps. A band that passes a resting place is split there. A top image that hasn't settled is then moved on its own, by BFGS. A hop is given up if its ends relax to other places, if over 0.12 eV/Å is left on its top image, or if an atom jumps over 2.2 Å between images. In a larger cell BFGS relaxes each form and saddle to 0.01 eV/Å or for 110 steps, with a saddle kept from moving along its unstable mode, or along its band if none is found. It counts as lost there if its fastest atom's distance to one of its 4 nearest neighbours changes by over 0.3 Å. Any band still running 120 minutes into the search is stopped, and so is any relaxation at 180 minutes.", "Fixed settings of the denser bands in PET-OMat: up to 12 hops that still have no saddle, and may decide the easiest path or the barrier that was asked for, get such bands from two starts, and keep the lower. Those have 7 to 35 images between their ends, whatever number the run has set, and springs of 5 eV/Å². FIRE moves them whole for up to 250 steps, and only then do their top images climb, by BFGS. They are given up 220 minutes into the search, and in this potential the search's other two limits on time are 180 minutes longer than usual.", "Fixed settings of DFT's correction of a hop: it takes up to 10 quasi-Newton steps, which start from the potential's force constants and move no atom over 0.2 Å. They end once the next is predicted to change the energy by under 0.02 eV, or 0.06 after the last that is allowed, and that change is added. A saddle whose first forces reach 0.15 eV/Å (rms) is also tested by a step off it, if any step is left. HSE06 takes its own such steps after the semilocal functional's, from that one's geometry and force constants wherever it has settled the cell.", "The remaining notes are on the crystal's structure and ground state.", "The gap in r²SCAN+U may be too narrow, but a U on Mo or W can also open a gap in a crystal that is really a metal.", "r²SCAN+U can choose the wrong magnetic order, or give one to a crystal that really has none.", "With a U, an order of the d orbitals can distort a crystal far more than it really does."], "caution": "Some of these results are doubtful; see the notes after them.", "structure": {"cell": {"a": 4.881, "b": 4.901, "c": 7.862, "alpha": 85.58, "beta": 86.2, "gamma": 65.49}, "sites": [["Ba", "1a", 0, 0, 0], ["Mo", "1b", 0, 0, 0.5], ["P", "2i", 0.3691, 0.3729, 0.2896], ["O", "2i", 0.2295, 0.2437, 0.4383], ["O", "2i", 0.2504, 0.714, 0.3097], ["O", "2i", 0.2833, 0.7744, 0.6886], ["O", "2i", 0.3079, 0.3168, 0.1127]], "relaxed_in": "r²SCAN+U (U = 2.7 eV on Mo)", "starting_structure": "a measured one from the Crystallography Open Database"}, "values": {"barrier_eV": 1.69, "path_crosses_the_crystal": "along a", "hops_calculated_in_DFT": [{"between": "two Ba sites", "length_Å": 4.88, "direction": "along a", "saddle_above_the_lowest_form_eV": 1.69}, {"between": "two Ba sites", "length_Å": 4.9, "direction": "along b", "saddle_above_the_lowest_form_eV": 1.82}], "neighbours_of_the_moving_ion": {"at_the_limiting_saddle": "5 O at 2.46 to 2.85 Å and 2 P at 3.09 to 3.15 Å", "nearest_other_atom_there": "O at 3.18 Å", "nearest_O_there_had_they_not_moved": "1.69 to 3.25 Å", "nearest_O_when_it_is_on_its_lattice_site": "10 at 2.79 to 3.17 Å"}, "by_the_learned_potential_alone": {"barrier_without_size_correction_eV": 1.51, "energies_along_the_limiting_hop_without_size_correction_eV": [0.0, 0.22, 0.65, 1.18, 1.44, 1.51, 1.43, 1.15, 0.64, 0.22, 0.0], "limiting_hop_bows_by_Å": 0.0}}, "ground_state": {"method": "r²SCAN+U", "program": "dft", "energy_above_hull_meV_per_atom": 0, "magnetic_order": "antiferromagnetic"}, "notes_on_the_results": {"notes": ["The supercell has 48 atoms and repeats every 9.4 Å, with the crystal's lattice held. The vacancy is made by removing Ba²⁺, against a uniform background charge, so no polaron goes with it. The lattice is r²SCAN+U's, and HSE06's own could give another barrier. The potential has no notion of charge, so its own energies may be those of another charge.", "The barrier isn't corrected for the strain between the defect and its periodic copies, which is often worth 0.1 eV. The potential's correction, from a cell of 288 atoms (16.5 Å), wasn't applied, since not every form and saddle could be followed into that cell. By a sum over point charges, the charge's interaction with its copies makes the barrier too high by about 2.7 eV divided by the static permittivity, which wasn't calculated.", "For comparison, r²SCAN+U by the DFT code puts the limiting saddle 1.72 eV above the same form of the vacancy, in the same supercell, where HSE06 has 1.69.", "The supercell's net moment is 0.0 μB with the vacancy at rest, and 0.0 at the saddle. Each was started from one pattern of spins, and other states of the spins or orbitals, which weren't searched, could shift the barrier.", "On the vacancy as r²SCAN+U had relaxed it, HSE06 found forces of 0.25 eV/Å (rms), and took 1 step, which moved atoms by up to 0.09 Å. On the saddle as r²SCAN+U had relaxed it, HSE06 found forces of 0.24 eV/Å (rms), and took 1 step, which moved atoms by up to 0.09 Å.", "Of 3 candidate hops, the potential has a finished band for 2. Those with no finished band include one of 5.29 Å along [1 −1 0], whose roughly relaxed middle lies at 3.66 eV.", "To the potential this lattice is squeezed, with a mean pressure of 2.9 GPa, which can shift its own values. PET-OMat learned the oxides and fluorides of Mo with a Hubbard U. PET-OMat takes no spins as input, and learned mostly from parallel ones.", "In the supercell the potential has 1.51 eV for the saddle that limits its own easiest path, and on the same structures, with no atom moved, a second potential, MACE-MPA-0, has 1.48 eV.", "The remaining notes are on the crystal's structure and ground state.", "The crystal's relaxation began in space group C2/m with 12 atoms in the primitive cell, and didn't keep that symmetry."]}, "run_times": {"this_property": ["HSE06 single point, 10 runs (spin-polarised): from 47 s to 72 s (both of those: 47 atoms, 1 k-point, charged cell) on 16 vCPUs (AMD EPYC), summing to 10 min.", "r²SCAN+U single point, 12 runs (spin-polarised): from 23 s (24 atoms, 16 k-points) to 46 s (47 atoms, 1 k-point, charged cell) on 4 vCPUs (AMD EPYC), summing to 7.6 min.", "The learned potential PET-OMat, relaxations and nudged elastic bands for a vacancy's hops, then single points of the smaller cell in MACE-MPA-0 (47 atoms, at least 2 paths, minima and saddles relaxed again with 287 atoms): 4.5 min on 16 vCPUs (AMD EPYC).", "The learned potential PET-OMat, finite-difference Hessian to precondition DFT's steps, 3 runs (47 atoms): 26 to 27 s each on 4 vCPUs (AMD EPYC), summing to 79 s.", "r²SCAN+U single point, 2 runs (47 atoms, 1 k-point, spin-polarised, charged cell): 47 to 48 s each on 4 vCPUs (AMD EPYC).", "Together these used 4.7 vCPU-hours."]}}